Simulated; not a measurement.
{"formula": "Cs(O2)4", "space_group": "C2/m", "property": "magnetic moments under pressure", "method": {"name": "r²SCAN, from cells of slightly less and more volume with the shape and atoms relaxed, at 0 K", "program": "dft", "known_error": "In our tests of r²SCAN on three strongly magnetic metals, the net moment's fall with pressure was within 12% of the measured one in two of them, but three times too small in YFe₂, and in 29 crystals whose d ln m/d ln V was 1 or more, another meta-GGA found no magnetic order in half, and typically differed by a factor of two in the rest."}, "notes": ["The remaining notes are on the crystal's structure and ground state.", "r²SCAN can give a metal moments that are too large, or that the real one lacks, and can choose the wrong order."], "caution": "Some of these results are doubtful; see the notes after them.", "structure": {"cell": {"a": 8.828, "b": 6.912, "c": 5.983, "beta": 124.32}, "sites": [["Cs", "2a", 0, 0, 0], ["O", "8j", 0.046, 0.4112, 0.7703], ["O", "8j", 0.2021, 0.0896, 0.662]], "relaxed_in": "r²SCAN", "starting_structure": "a guess, made by putting other elements into another crystal's structure, and relaxing or resizing it with learned potentials"}, "values": {"log_moment_slope_with_log_volume": 0.31, "hydrostatic_bulk_modulus_GPa": 10.9}, "ground_state": {"method": "r²SCAN", "program": "dft", "energy_above_hull_meV_per_atom": 0, "magnetic_order": "antiferromagnetic", "kind_of_order_is_decided_in_this_method": false}, "notes_on_the_results": {"notes": ["With 2% less and more volume (steps of 0.02 in ln V), and the shape and atoms relaxed, in the same magnetic order, the pressure changes by +0.23 and −0.21 GPa, which is a bulk modulus of 10.9 GPa. Each 1% of volume changes a by 0.25%, b by 0.27% and c by 0.01%, and the angles too.", "The integral of the spin density's size, which is 0.77 μB per atom, changes by −0.66% when squeezed and by +0.59% when stretched, so d ln m/d ln V is 0.31.", "Its elastic constants didn't settle whether the structure is mechanically stable, and these results are for it with its symmetry kept.", "The remaining notes are on the crystal's structure and ground state.", "The crystal's relaxation began in space group C2 with 9 atoms in the primitive cell, and ended within 0.03 Å of the higher symmetry of space group C2/m.", "The magnetic order is undecided, since the lowest states are too close to rank with confidence.", "The crystal's O₂ or O₃ groups have unpaired electrons, which r²SCAN spreads into a band. The superoxides of K, Rb and Cs are really insulators (Kováčik et al., 2012, arXiv:1206.1423), and this crystal may well be one too."]}, "run_times": {"this_property": ["r²SCAN relaxation in a fixed cell, 11 runs (18 atoms, 300 k-points, spin-polarised): from 88 s (1 step) to 3.1 min (5 steps) on 16 vCPUs (Intel Xeon), summing to 27 min."]}}